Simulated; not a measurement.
{"formula": "WP4O12", "space_group": "C2/c", "property": "magnetic ground state among collinear orders", "method": {"name": "r²SCAN+U (U = 3 eV on W)", "program": "dft", "known_error": "On oxides and halides with a U in our tests, it told rightly whether a magnet has a net moment or is an antiferromagnet in 158 of 184, missed measured ordered moments by 0.3 μB on average, and gave an order to 10 of 11 that really have none. Its competing phases and elements may have used any of our builds. Put on one zero, their energies agreed within 0.13 meV per atom in nine of ten, but about one magnetic run in fifty ended in another state."}, "notes": ["The moments are spins alone, and a site's is that within a sphere whose radius is about 0.4 of its atom's shortest bond. That holds only a third to three quarters of a 4d or 5d ion's spin.", "The values with spin–orbit coupling rest on a further run, with no atom moved and the spins started along c. All the others leave it out.", "The gap in r²SCAN+U may be too narrow, but a U on Mo or W can also open a gap in a crystal that is really a metal.", "The magnetic orders were compared without spin–orbit coupling, which is strong on W, and can change which is lowest."], "caution": "Some of these results are doubtful; see the notes after them.", "structure": {"cell": {"a": 11.96, "b": 8.332, "c": 9.968, "beta": 118.09}, "sites": [["W", "4c", 0.25, 0.25, 0], ["P", "8f", -0.0128, 0.2385, 0.0251], ["P", "8f", 0.1798, 0.002, 0.6995], ["O", "8f", 0.0379, 0.3806, 0.4108], ["O", "8f", 0.0536, 0.0956, 0.1508], ["O", "8f", 0.0654, 0.245, 0.9394], ["O", "8f", 0.1428, 0.1495, 0.5875], ["O", "8f", 0.2224, 0.0611, 0.8586], ["O", "8f", 0.2255, 0.4023, 0.8216]], "relaxed_in": "r²SCAN+U (U = 3 eV on W)", "starting_structure": "a calculated one from the Materials Project"}, "values": {"magnetic_order": "antiferromagnetic", "kind_of_order_is_decided_in_this_method": true, "net_moment_μB_per_formula_unit": 0.0, "site_moments_μB": {"W": [0.96, -0.96]}, "with_spin_orbit": {"sizes_of_spin_moments_μB": {"W": 0.94}}, "without_it_on_the_same_k_points": {"sizes_of_spin_moments_μB": {"W": 0.96}}, "list_of_orders": [{"order": "the ground state's order (spins opposed in all of the W–W pairs at 5.70 Å, all at 6.50 Å and none at 7.29 Å)", "energy_meV_per_magnetic_atom": -0.8}, {"order": "spins opposed in none of the W–W pairs at 5.70 Å, all at 6.50 Å and all at 7.29 Å", "energy_meV_per_magnetic_atom": -0.8}, {"order": "spins opposed in half of the W–W pairs at 5.70 Å, half at 6.50 Å and none at 7.29 Å", "energy_meV_per_magnetic_atom": -0.4}, {"order": "spins opposed in half of the W–W pairs at 5.70 Å, half at 6.50 Å and all at 7.29 Å", "energy_meV_per_magnetic_atom": -0.4}, {"order": "parallel spins", "energy_meV_per_magnetic_atom": 0}]}, "ground_state": {"method": "r²SCAN+U", "program": "dft", "energy_above_hull_meV_per_atom": 34}, "notes_on_the_results": {"notes": ["By their coarse meshes of k-points, the list's energies can be several meV off.", "The lowest orders that were compared lie within 1 meV per magnetic atom of each other, so in this method the crystal would order only below about 10 K, if at all, unless other pairs of spins couple more strongly.", "Another structure of this formula, one from the Materials Project in space group C2/c too but with its atoms arranged differently, lies 24 meV per atom below the crystal.", "Spins are opposed in all of the W–W pairs at 5.70 Å and in all at 6.50 Å. The spins form alternating (001) layers, 4.4 Å apart.", "This is the lowest state found from 12 collinear starts. The list's distances and energies, per W, are from rougher runs with fewer k-points, on the structure relaxed from parallel spins. With the full k-points, and relaxed only where that promised a gain, this state lies 0.8 meV per W below parallel spins. Relaxing this order promised next to no gain, so its structure is the one to which the parallel start relaxed. The list leaves out further states, from 0.0 up.", "The electrons with a U may settle in several states, and this is the lowest that a search found in this cell."]}}